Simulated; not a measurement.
{"material": "amorphous Hf₀.₈Sr₀.₂O₁.₃₁N₀.₃₃ on 4H-SiC", "family": "amorphous insulators on GaN and silicon carbide", "design": {"channel": "4H-SiC", "host": "Hf", "guest": "Sr", "share": 0.2, "nitrogen": 0.2}, "what": "one cell of amorphous Hf₀.₈Sr₀.₂O₁.₃₁N₀.₃₃", "formula": "Hf32Sr8N14O51", "method": "Quenched from the melt with the learned potential PET-MAD, which also gave the vibrations, and relaxed with its cell in r²SCAN (our DFT code). The gap with vibrations is from one snapshot, so its difference from the gap at rest is noisy. A gap is at Γ. It passes over one filled level for every 20 anions, and up to as many empty ones that are spread over fewer than ten atoms. The optical permittivity is from r²SCAN in VASP.", "check_against_measurements": {"summary": "Barriers for holes were compared with 18 photoemission values from three groups, mostly of simple oxides on GaN. A change of insulator within one group's values was 0.63 eV off, against 1.03 eV for predicting no change, but among the metal oxides alone it was hardly better than predicting no change. Barriers for electrons failed the same check (1.6 eV off, no better than no change), and oxynitrides, the interface's own dipole and the other properties are unchecked.", "properties": {"barrier for holes": {"bar": "missed, with an error in a change of 0.63 eV, where 0.5 was allowed and predicting no change gives 1.03", "least_change_taken_as_resolved": "0.65 eV"}}, "failed": {"barrier for electrons": "an error in a change of 1.63 eV, against a bar of 0.50 and 1.60 for predicting no change"}}, "known_limit": "Against 12 measured cases on GaN and SiC, ten of this method's conduction edges were within about 0.8 eV, as often high as low. MgO's was about 3 eV too low, and that of an oxide of Al and Ti 1.5 eV too high. So a change in the barrier for electrons between insulators was no better than predicting none.", "caveats": ["By our own rule, a cell is partly crystallised if its cations' strongest Bragg peak is over half a perfect crystal's. Glassy ones have 0.15 to 0.4 of it, and some lie between.", "The hybrid's gaps of these glasses can miss those of real films by about 2 eV either way. Silica's is 9.9 eV against a measured 8.9 (Afanas'ev and Stesmans, 2000), and MgO's barriers on GaN are 2.3 eV for holes and 0.1 for electrons, against a measured 1.2 and 2.8 (Supardan and colleagues, 2019)."], "quench_ps": 14.1, "partly_crystallised": false, "density_g_cm3": 7.932, "optical_permittivity_zz": 4.238, "gap_ev": {"r2scan": 3.449, "hse06": 4.291, "dielectric_dependent_pbe0": 4.913, "dielectric_dependent_pbe0_with_vibrations": 4.86}, "cations": {"Hf": {"anions_around": 5.969, "median_bond_angstrom": 2.112}, "Sr": {"anions_around": 5.625, "median_bond_angstrom": 2.585}}, "largest_force_left_ev_angstrom": 0.014, "structure_from_learned_potential": {"lattice_angstrom": [[11.598, 0.0, 0.0], [0.0, 11.598, 0.0], [0.0, 0.0, 11.598]], "sites_fractional": [["O", 0.9114, 0.594, 0.6296], ["O", 0.9754, 0.4029, 0.4706], ["O", 0.3933, 0.7668, 0.8252], ["O", 0.3986, 0.6316, 0.2604], ["O", 0.2209, 0.3538, 0.8725], ["O", 0.5516, 0.9252, 0.9989], ["Hf", 0.6121, 0.3384, 0.5499], ["Hf", 0.893, 0.4159, 0.2855], ["Hf", 0.3395, 0.6527, 0.9357], ["Hf", 0.4431, 0.8026, 0.3575], ["Hf", 0.1519, 0.1729, 0.5709], ["Hf", 0.7192, 0.6923, 0.3013], ["Hf", 0.8148, 0.1561, 0.2205], ["N", 0.7623, 0.3741, 0.4174], ["O", 0.0979, 0.1093, 0.871], ["O", 0.3942, 0.8609, 0.184], ["Hf", 0.3764, 0.2642, 0.3598], ["N", 0.4591, 0.3997, 0.2931], ["O", 0.8667, 0.7962, 0.2744], ["Hf", 0.1818, 0.5013, 0.775], ["O", 0.1767, 0.0193, 0.1621], ["O", 0.3563, 0.5293, 0.8076], ["Sr", 0.455, 0.3414, 0.8639], ["Hf", 0.2102, 0.691, 0.4618], ["O", 0.6929, 0.6309, 0.8454], ["O", 0.512, 0.2241, 0.4686], ["N", 0.387, 0.6917, 0.4888], ["O", 0.6856, 0.6347, 0.4603], ["O", 0.2482, 0.2899, 0.4769], ["Sr", 0.4945, 0.0883, 0.1142], ["Sr", 0.2732, 0.9315, 0.7951], ["Hf", 0.8753, 0.2369, 0.482], ["O", 0.7369, 0.4601, 0.6565], ["Hf", 0.6958, 0.587, 0.0252], ["O", 0.0513, 0.4831, 0.2037], ["O", 0.0263, 0.8239, 0.1259], ["N", 0.6038, 0.8197, 0.2918], ["O", 0.7407, 0.208, 0.5855], ["Hf", 0.2231, 0.5609, 0.2152], ["O", 0.2673, 0.0541, 0.6115], ["O", 0.1786, 0.8883, 0.982], ["N", 0.1398, 0.0825, 0.4111], ["Sr", 0.6321, 0.0394, 0.4966], ["Hf", 0.1373, 0.4326, 0.52], ["O", 0.2285, 0.2692, 0.2245], ["Sr", 0.9649, 0.9296, 0.4311], ["O", 0.81, 0.0999, 0.3885], ["Hf", 0.2451, 0.3195, 0.0483], ["N", 0.926, 0.9214, 0.9548], ["O", 0.8906, 0.8535, 0.6085], ["Hf", 0.8451, 0.8842, 0.1132], ["O", 0.2475, 0.6965, 0.0863], ["O", 0.2651, 0.8603, 0.3601], ["Hf", 0.9793, 0.667, 0.2099], ["N", 0.2405, 0.5137, 0.393], ["O", 0.1697, 0.6444, 0.8712], ["O", 0.5747, 0.2798, 0.7083], ["N", 0.7289, 0.7627, 0.0668], ["N", 0.1243, 0.3278, 0.6707], ["O", 0.495, 0.4662, 0.5529], ["Hf", 0.7165, 0.1905, 0.7666], ["N", 0.1356, 0.701, 0.2869], ["O", 0.3809, 0.0985, 0.3171], ["O", 0.7123, 0.0265, 0.7405], ["O", 0.0648, 0.3065, 0.0171], ["O", 0.4983, 0.6597, 0.0253], ["Hf", 0.3026, 0.0062, 0.4403], ["Hf", 0.2143, 0.8408, 0.176], ["Hf", 0.0067, 0.743, 0.6567], ["Hf", 0.0629, 0.0164, 0.014], ["N", 0.1563, 0.5827, 0.6127], ["O", 0.837, 0.5479, 0.1521], ["Hf", 0.4774, 0.5008, 0.1507], ["Sr", 0.4911, 0.6377, 0.679], ["O", 0.1047, 0.8088, 0.5282], ["Hf", 0.5518, 0.8045, 0.1111], ["O", 0.9623, 0.2458, 0.3182], ["Hf", 0.8105, 0.5263, 0.5066], ["O", 0.003, 0.4571, 0.8469], ["O", 0.9681, 0.0808, 0.157], ["O", 0.6541, 0.2158, 0.1752], ["Hf", 0.052, 0.2773, 0.8324], ["Sr", 0.699, 0.8538, 0.8619], ["O", 0.0061, 0.6222, 0.0364], ["Hf", 0.9589, 0.4493, 0.0347], ["N", 0.3137, 0.4774, 0.0763], ["O", 0.8848, 0.2266, 0.8054], ["O", 0.8914, 0.5879, 0.3568], ["O", 0.3686, 0.2155, 0.0105], ["O", 0.7476, 0.0116, 0.1577], ["O", 0.9225, 0.6955, 0.8226], ["Hf", 0.7005, 0.3146, 0.0439], ["O", 0.6473, 0.2085, 0.9234], ["O", 0.9828, 0.1351, 0.5807], ["O", 0.8045, 0.4592, 0.9434], ["Hf", 0.4156, 0.5313, 0.4125], ["Hf", 0.1079, 0.1511, 0.2586], ["Hf", 0.834, 0.5461, 0.785], ["N", 0.5853, 0.4394, 0.0266], ["N", 0.8557, 0.3231, 0.1355], ["O", 0.6236, 0.5937, 0.1993], ["Sr", 0.9332, 0.0065, 0.7472], ["O", 0.4569, 0.9305, 0.4761], ["O", 0.0841, 0.8449, 0.7734], ["Hf", 0.0444, 0.7647, 0.9348]]}, "structure_after_r2scan": {"lattice_angstrom": [[11.382, -0.151, -0.195], [-0.151, 11.83, 0.208], [-0.195, 0.208, 11.552]], "sites_fractional": [["O", 0.9137, 0.5995, 0.6283], ["O", 0.9779, 0.4033, 0.4697], ["O", 0.4099, 0.7692, 0.8245], ["O", 0.407, 0.6317, 0.2592], ["O", 0.2232, 0.3591, 0.8727], ["O", 0.5329, 0.9214, 0.0041], ["Hf", 0.6112, 0.3359, 0.5465], ["Hf", 0.893, 0.4137, 0.282], ["Hf", 0.3429, 0.6552, 0.9358], ["Hf", 0.4451, 0.8062, 0.3647], ["Hf", 0.1577, 0.1675, 0.5728], ["Hf", 0.7221, 0.6934, 0.3108], ["Hf", 0.812, 0.1521, 0.2179], ["N", 0.7617, 0.3707, 0.4156], ["O", 0.1, 0.1135, 0.8679], ["O", 0.3959, 0.8637, 0.1915], ["Hf", 0.3763, 0.264, 0.3591], ["N", 0.4626, 0.4036, 0.3021], ["O", 0.87, 0.7952, 0.2711], ["Hf", 0.1795, 0.5084, 0.7774], ["O", 0.1759, 0.0177, 0.1685], ["O", 0.3583, 0.5355, 0.8135], ["Sr", 0.452, 0.3438, 0.8557], ["Hf", 0.2083, 0.6849, 0.4633], ["O", 0.687, 0.6286, 0.837], ["O", 0.5104, 0.2184, 0.4726], ["N", 0.3896, 0.6881, 0.4904], ["O", 0.6897, 0.6251, 0.4657], ["O", 0.2536, 0.2875, 0.479], ["Sr", 0.4886, 0.0816, 0.1199], ["Sr", 0.2798, 0.9292, 0.7967], ["Hf", 0.8747, 0.2344, 0.4817], ["O", 0.7429, 0.4539, 0.6558], ["Hf", 0.6971, 0.5905, 0.0212], ["O", 0.0527, 0.4816, 0.2056], ["O", 0.0239, 0.8182, 0.12], ["N", 0.6074, 0.8171, 0.2974], ["O", 0.7428, 0.2088, 0.5902], ["Hf", 0.2243, 0.5642, 0.2138], ["O", 0.2754, 0.0504, 0.6122], ["O", 0.1803, 0.897, 0.9838], ["N", 0.141, 0.0827, 0.4122], ["Sr", 0.6358, 0.0394, 0.5128], ["Hf", 0.145, 0.4254, 0.5226], ["O", 0.2311, 0.2699, 0.2244], ["Sr", 0.9625, 0.9327, 0.4247], ["O", 0.805, 0.101, 0.3896], ["Hf", 0.2489, 0.3262, 0.0495], ["N", 0.9281, 0.9258, 0.9521], ["O", 0.88, 0.8621, 0.6033], ["Hf", 0.8421, 0.8867, 0.1069], ["O", 0.2522, 0.7053, 0.0811], ["O", 0.2639, 0.8611, 0.3647], ["Hf", 0.9771, 0.6653, 0.2054], ["N", 0.2428, 0.5143, 0.3922], ["O", 0.1711, 0.6536, 0.8632], ["O", 0.5715, 0.2765, 0.7059], ["N", 0.7249, 0.767, 0.0576], ["N", 0.1267, 0.3182, 0.6698], ["O", 0.4955, 0.4615, 0.5588], ["Hf", 0.7102, 0.1884, 0.7704], ["N", 0.1396, 0.6993, 0.2825], ["O", 0.3818, 0.1004, 0.3169], ["O", 0.6954, 0.0268, 0.7422], ["O", 0.0661, 0.3059, 0.0175], ["O", 0.5025, 0.6589, 0.0272], ["Hf", 0.3056, 0.0054, 0.4401], ["Hf", 0.2147, 0.8408, 0.1755], ["Hf", 0.9949, 0.754, 0.657], ["Hf", 0.0653, 0.0209, 0.0126], ["N", 0.164, 0.572, 0.61], ["O", 0.8403, 0.5415, 0.1419], ["Hf", 0.482, 0.5022, 0.1555], ["Sr", 0.498, 0.6303, 0.6828], ["O", 0.0952, 0.7966, 0.5232], ["Hf", 0.5489, 0.7998, 0.118], ["O", 0.9637, 0.2446, 0.3193], ["Hf", 0.8189, 0.5176, 0.5057], ["O", 0.0032, 0.4576, 0.8436], ["O", 0.9661, 0.0802, 0.1556], ["O", 0.6501, 0.2136, 0.1749], ["Hf", 0.0529, 0.2769, 0.8301], ["Sr", 0.6481, 0.8517, 0.8563], ["O", 0.0133, 0.6203, 0.035], ["Hf", 0.9617, 0.4478, 0.0317], ["N", 0.3119, 0.4857, 0.0772], ["O", 0.8825, 0.2236, 0.806], ["O", 0.8886, 0.5844, 0.3505], ["O", 0.3757, 0.2286, 0.0187], ["O", 0.744, 0.0105, 0.1516], ["O", 0.9214, 0.6961, 0.8227], ["Hf", 0.6948, 0.3183, 0.0448], ["O", 0.6426, 0.2148, 0.924], ["O", 0.9848, 0.1305, 0.5795], ["O", 0.802, 0.4612, 0.9403], ["Hf", 0.4202, 0.5334, 0.4151], ["Hf", 0.1073, 0.1507, 0.2563], ["Hf", 0.832, 0.5473, 0.7825], ["N", 0.5834, 0.4453, 0.0288], ["N", 0.8566, 0.3207, 0.1332], ["O", 0.6328, 0.5981, 0.2009], ["Sr", 0.923, 0.0079, 0.7474], ["O", 0.4619, 0.929, 0.4801], ["O", 0.0817, 0.8527, 0.7712], ["Hf", 0.0454, 0.7683, 0.9346]]}, "run_times": ["r²SCAN and HSE06 on the channel's crystal in our DFT code (8 atoms): 8 s on 16 vCPUs (Intel Xeon).", "melt, quench and vibrations of the glass with PET-MAD, 6 runs (105 atoms): 1,721 to 2,619 s each on 4 vCPUs (AMD EPYC).", "r²SCAN relaxation of the glass in our DFT code, 6 runs (105 atoms): 203 to 1,195 s each on 16 vCPUs (AMD EPYC, Intel Xeon).", "levels of the glass in our DFT code, once with HSE06 and twice with dielectric-dependent PBE0, 6 runs (105 atoms): 638 to 1,924 s each on 16 vCPUs (AMD EPYC, Intel Xeon).", "melt and quench of the insulator on the channel with PET-MAD, 10 runs (274 atoms): 914 to 1,472 s each on 16 vCPUs (AMD EPYC, Intel Xeon).", "r²SCAN relaxation of the stack in our DFT code, 10 runs (370 atoms): 238 to 1,042 s each on 16 vCPUs (AMD EPYC, Intel Xeon)."]}